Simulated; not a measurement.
{"formula": "KY(BH4)4", "space_group": "Cmcm", "property": "large polarons", "method": {"name": "r²SCAN, by Fröhlich's model and Feynman's solution of it, from the band masses, the Born charges and the vibrations at Γ", "program": "dft", "known_error": "In our tests on six simple semiconductors and halides, the electrons' coupling lay within 20% of the value that follows from measurements in five (listed by Devreese, arXiv:cond-mat/0004497) and was half of it in CuCl (whose measured phonon we took from memory), and holes, edges of d or f bands and compounds of Pb, Bi or Po weren't tested."}, "notes": ["Masses are in electron masses, at the polar phonons' energy from each band edge, and α is the Fröhlich coupling. The model leaves out short-range forces, which can trap a carrier whatever its α.", "Here k is in the reciprocal vectors of the cell that is given.", "The remaining notes are on the crystal's structure and ground state.", "The gap in r²SCAN is typically 20 to 30% too narrow, by our tests."], "caution": "Some of these results are doubtful; see the notes after them.", "structure": {"cell": {"a": 8.332, "b": 12.536, "c": 9.647}, "sites": [["K", "4a", 0, 0, 0], ["Y", "4c", 0, 0.3638, 0.25], ["B", "8f", 0, 0.2552, 0.0373], ["B", "8g", 0.2403, 0.4817, 0.25], ["H", "8f", 0, 0.2055, 0.5686], ["H", "8f", 0, 0.3516, 0.013], ["H", "8g", 0.1456, 0.04, 0.25], ["H", "8g", 0.2206, 0.8868, 0.25], ["H", "16h", 0.1192, 0.2367, 0.11], ["H", "16h", 0.1561, 0.4971, 0.1473]], "relaxed_in": "r²SCAN", "starting_structure": "a calculated one from the Materials Project"}, "values": {"electron_frohlich_coupling": null, "electron_polaron_binding_meV": null, "electron_polaron_mass_m_e": null, "hole_frohlich_coupling": null, "hole_polaron_binding_meV": null, "hole_polaron_mass_m_e": null, "mean_longitudinal_polar_phonon_meV": null}, "ground_state": {"method": "r²SCAN", "program": "dft", "energy_above_hull_meV_per_atom": 6, "magnetic_order": "none"}, "notes_on_the_results": {"notes": ["A vibration at Γ is imaginary, at 101i cm⁻¹, so the crystal would distort. That vibration's kinetic energy is 100% H.", "ε∞ is 2.30. What follows is for the undistorted crystal, and leaves out any vibration that stays imaginary with the long wave's own field. By the others, 1/ε∞ − 1/ε₀, as a mean over directions, is 0.229. The longitudinal polar modes that screen most lie between 6 and 56 meV. One mean stands for them only roughly. Of all this, only ε∞ counts as a value.", "Electrons, at the zone-boundary point k = (0, 1, 0): the conductivity mass is 1.7, and α uses ⟨√m⟩² = 2.0. Summed over the polar modes, α is 8.95, and with a mean phonon of 22 meV the length √(ħ/2mω) is 9.3 Å. The polaron is bound by 252 meV, and its mass is 630. With the band's anisotropy, the coupling is taken to add to the polaron's mass as α = 12.75 would in a round band. By direction and band, the masses run from about 0.95 to 8.4 or more, so one mass stands for them only roughly. The polaron's binding and mass are unsure, since so strongly coupled a carrier may well trap itself and hop, which a large polaron's model doesn't describe. None of these numbers for the electrons counts as a value, since the crystal would distort, and since in r²SCAN another valley at Γ, or a flat stretch of the band, lies within 0.05 eV of their edge, and the model leaves that out.", "Holes, at the zone-boundary point k = (0, 1, 0): the conductivity mass is 3.0, and α uses ⟨√m⟩² = 2.8. Summed over the polar modes, α is 10.80, and with a mean phonon of 22 meV the length √(ħ/2mω) is 7.8 Å. The polaron is bound by 336 meV, and its mass is 710. The polaron's binding and mass are unsure, since so strongly coupled a carrier may well trap itself and hop, which a large polaron's model doesn't describe. Another valley at the zone-boundary point k = (0.5, 0.5, 0), 0.05 eV further from the gap, is left out. None of these numbers for the holes counts as a value, since the crystal would distort."]}, "run_times": {"this_property": ["r²SCAN DFPT Γ-point phonons, permittivity and Born charges with their ground state (44 atoms, 3×3×3 k-mesh, further k-points of its own for the field's response): 63 s on 16 vCPUs (AMD EPYC).", "r²SCAN single point with band energies, 7 runs (44 atoms, 3×3×3 k-mesh): from 6 s (bands at 4 k-points) to 8 s (bands at 22 k-points) on 16 vCPUs (AMD EPYC), summing to 50 s.", "Together these used 30 vCPU-minutes."]}}